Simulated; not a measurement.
{"formula": "Ba2Rh3PdBi4", "space_group": "P-4m2", "property": "relaxed structure and formation energy", "method": {"name": "r²SCAN+rVV10", "program": "dft"}, "notes": ["A learned potential took the relaxation's first steps, and DFT finished it. No distortion of lower symmetry was looked for, except any that an order of spins or orbitals brings, so the crystal may be unstable against one.", "The values with spin–orbit coupling rest on a further run, with no atom moved. All the others leave it out. In our tests on four compounds of Pb, formation energies lay 0.12 eV per atom below measured enthalpies on average without the coupling, and 0.03 below with it.", "The hull is built from a list of measured and predicted phases of these elements, in the same method. Most of those were relaxed by a learned potential and then loosely by DFT, which in a few left the potential's cell as it was.", "In our tests the cohesive energies of 22 transition metals missed by 0.4 eV per atom on average, and a compound carries its elements' errors in proportion.", "Without spin–orbit coupling, which lowers free atoms of Tl, Pb, Bi and Po, the cohesive energy is too high.", "The states at the Fermi level are averaged over about 0.1 eV.", "A label such as Rh1 counts that element's sites, in the structure's order.", "Our list of phases has no other structure of this formula, so none was compared."], "structure": {"cell": {"a": 4.859, "c": 10.585}, "sites": [["Ba", "2g", 0, 0.5, 0.246], ["Rh", "1a", 0, 0, 0], ["Rh", "2g", 0, 0.5, 0.6213], ["Pd", "1b", 0.5, 0.5, 0], ["Bi", "1c", 0.5, 0.5, 0.5], ["Bi", "1d", 0, 0, 0.5], ["Bi", "2g", 0, 0.5, 0.8768]], "relaxed_in": "r²SCAN+rVV10", "before_relaxation": {"source": "a calculated one from the Alexandria database", "space_group": "P-4m2", "cell": {"a": 4.892, "c": 10.871}, "sites": [["Ba", "2g", 0, 0.5, 0.2459], ["Rh", "1a", 0, 0, 0], ["Rh", "2g", 0, 0.5, 0.6234], ["Pd", "1b", 0.5, 0.5, 0], ["Bi", "1c", 0.5, 0.5, 0.5], ["Bi", "1d", 0, 0, 0.5], ["Bi", "2g", 0, 0.5, 0.8767]]}}, "values": {"formation_energy_eV_per_atom": -0.56, "energy_above_hull_meV_per_atom": 21, "cohesive_energy_eV_per_atom": 4.22, "band_gap_eV": 0.0, "states_at_fermi_level_per_eV_per_atom": 0.63, "unenhanced_sommerfeld_coefficient_mJ_per_K2_per_mol_of_atoms": 1.49, "density_g_per_cm3": 10.14, "volume_Å3_per_atom": 24.99, "magnetic_order": "none", "formation_energy_with_spin_orbit_eV_per_atom": -0.517, "band_gap_with_spin_orbit_eV": 0.0, "states_at_fermi_level_with_spin_orbit_per_eV_per_atom": 0.67, "dimensions_of_bonding": 3, "is_polar": false, "nearest_neighbours_Å": {"Rh–Bi": 2.7, "Pd–Bi": 2.76, "Ba–Rh": 3.56}, "neighbours": {"Ba": "6 Rh (2 at 3.56 and 4 at 3.71 Å), 2 Pd at 3.56 Å and 9 Bi (4 at 3.62, 4 at 3.67 and 1 at 3.91 Å)", "Rh1": "4 Bi at 2.76 Å, 4 Pd at 3.44 Å and 4 Ba at 3.56 Å", "Rh2": "5 Bi (1 at 2.70 and 4 at 2.75 Å) and 4 Ba at 3.71 Å", "Pd": "4 Bi at 2.76 Å, 4 Rh at 3.44 Å and 4 Ba at 3.56 Å", "Bi1 and Bi2": "4 Rh at 2.75 Å, 4 Bi at 3.44 Å and 4 Ba at 3.62 Å", "Bi3": "3 Rh (1 at 2.70 and 2 at 2.76 Å), 2 Pd at 2.76 Å and 5 Ba (4 at 3.67 and 1 at 3.91 Å)"}, "lowest_mixture_of_other_formulas": [{"formula": "BaRhBi2", "space_group": "Cmcm", "share_of_atoms": 0.6, "formation_energy_eV_per_atom": -0.675, "structure_is_from": "Alexandria"}, {"formula": "BaPd2Bi2", "space_group": "P2_1/m", "share_of_atoms": 0.25, "formation_energy_eV_per_atom": -0.706, "structure_is_from": "the Materials Project"}, {"formula": "Rh", "share_of_atoms": 0.15}], "energy_above_that_mixture_meV_per_atom": 21}, "notes_on_the_results": {"notes": ["The formation energy is relative to bcc Ba, fcc Rh, fcc Pd (ferromagnetic in r²SCAN+rVV10, unlike the real metal; the moments lower that metal by about 10 meV per Pd atom) and rhombohedral Bi.", "No lower state came from starting with parallel or opposed spins."], "on_the_method": {"known_error": "On compounds with a large volume per atom in our tests, it missed measured formation enthalpies by 0.06 eV per atom and volumes by 1.7% on average. Its competing phases and elements may have used any of our builds. Put on one zero, their energies agreed within 0.13 meV per atom in nine of ten, but about one magnetic run in fifty ended in another state."}}, "run_times": {"relaxation_and_ground_state": ["The learned potential PET-MAD, first guess at the structure, which DFT may not use (10 atoms): 14 s on 4 vCPUs (AMD EPYC).", "r²SCAN+rVV10 single point, 7 runs (10 atoms): from 14 s (150 k-points, light settings) to 27 s (384 k-points) on 4 vCPUs (AMD EPYC), summing to 2.5 min.", "r²SCAN+rVV10 single point, 3 runs (20 atoms, spin-polarised, light settings): from 18 s (75 k-points) to 29 s (64 k-points) on 16 vCPUs (AMD EPYC), summing to 71 s.", "r²SCAN+rVV10 relaxation (10 atoms, 144 k-points, 5 steps): 15 s on 16 vCPUs (AMD EPYC).", "r²SCAN+rVV10 single point with band energies (10 atoms, 192 k-points, bands at 101 k-points): 18 s on 16 vCPUs (AMD EPYC).", "r²SCAN+rVV10 single point with density of states (10 atoms, 72 k-points, 576-point k-mesh for the density of states): 14 s on 16 vCPUs (AMD EPYC).", "r²SCAN+rVV10+SOC single point with density of states (10 atoms, 72 k-points, 576-point k-mesh for the density of states): 37 s on 16 vCPUs (AMD EPYC).", "Together these used 52 vCPU-minutes."]}}